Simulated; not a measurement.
{"material": "amorphous SiO₂/largely crystalline HfO₂ with an oxide layer of 50% Ga and 50% Zr", "family": "dipole layers between amorphous silica and largely crystalline hafnia", "design": {"dopant": "Zr", "codopant": "Ga", "share": 50}, "added_cations_1e14_per_cm2": {"Ga": 3.63, "Zr": 3.63}, "method": "Learned potentials made this structure. NEP89 quenched the two films, and PET-MAD relaxed them, and then, with every mass set to 25 u, melted the middle of the stack at 5000 K, held it at 3200 K for 4.5 ps, cooled it to 1400 K in 9 ps and then to 100 K, and relaxed it. r²SCAN at 500 eV (PAW, Γ point, dipole correction) then relaxed it for up to 12 steps, towards 0.12 eV/Å. Atoms tagged 0 stayed where the potentials put them, and those tagged 2 moved as one body. The undoped stacks' and crystalline oxides' values were calculated beforehand in the DFT code, with the same PAW files. A threshold shift is the vacuum step of a blank, which is the same stack with a layer of HfO₂, less this stack's.", "check_against_measurements": "This method missed its check: for six elements, differences between mean shifts were 0.32 V off, where 0.25 was allowed and predicting no change gives 0.44. That supports a large change's direction, and not its size. The other quantities are unchecked. No measured shift was compared for Ga. No measured shift was compared for Zr.", "limits": "There is no silicon channel, gate metal or fixed charge, and the layer was put at the interface by hand. The potentials have no explicit long-range electrostatics. PET-MAD's energies favour large dipoles more than r²SCAN's do, so it probably exaggerates differences between layers. The slab's free faces can set its gap. The melt's height is fixed by an assumed volume for each oxide, which the added thickness mostly repeats.", "note": "This is one small glass. Its step scatters from glass to glass by 0.6 to 1.2 V, depending on the layer, so only the mean of many is a prediction. A state's shares are as the DFT code divides it among the atoms, and another division would give other shares.", "zero_of_the_shifts": "The blank only adds HfO₂ to HfO₂, which should shift nothing, yet its vacuum step lies 0.26 ± 0.05 V from that of the stack with no layer, for an unknown cause. So the zero of these shifts is unsure by about that much, and those from the blank were mostly more negative than the measured ones.", "threshold_shift_of_all_cells_V": {"mean": 0.006, "standard_error": 0.062, "cells": 125, "mean_from_the_stack_with_no_layer": 0.278}, "r2SCAN": {"vacuum_step_hafnia_less_silica_eV": -1.06, "slab_gap_eV": 3.919, "highest_filled_state_shares": {"O": 0.95, "Si": 0.0, "Hf": 0.01, "Zr": 0.02, "Ga": 0.02}, "lowest_empty_state_shares": {"O": 0.4, "Si": 0.0, "Hf": 0.59, "Zr": 0.0, "Ga": 0.0}, "threshold_shift_V": 0.084, "largest_force_left_eV_per_angstrom": 0.117, "dopants": {"Ga": {"effective_coordination_number": 3.96, "oxygen_bond_angstrom": 1.858, "share_of_its_oxygens_on_Si": 0.33, "share_of_its_oxygens_on_Hf": 0.4}, "Zr": {"effective_coordination_number": 5.53, "oxygen_bond_angstrom": 2.097, "share_of_its_oxygens_on_Si": 0.14, "share_of_its_oxygens_on_Hf": 0.67}}, "Si_O_Si_bridges": 44, "oxygens_on_one_Si": 8, "O_O_bonds": 0}, "structure_from_the_learned_potentials": {"cell_angstrom": [10.5, 10.5, 29.0], "elements": "O O O O O O Si O Si Si Si O O O O O Si Si Si O O O O O O Si Si Si O O O Si O O O O Si O O O O Si O O O O Si Si O O Si Si O O Si O O O O O Si Si Si Si O O O Si O O O Si O O Hf O O Hf O Hf O O O Hf O Hf O O O O Hf O Hf Hf Hf Hf O O O O O O Hf O O O Hf O Hf O O O O Hf O O Hf Hf O O O Hf O O Hf O Hf O O O Hf Hf O O O Hf Hf O O O O Hf O O O Zr Ga O O Zr O Ga O Ga O O Zr O O O O Zr O Ga O O", "tags": "1011100110110100010100100110001000010111100100001000111100111110010101012111221222212211122121112112112221111211222212122112211221112212211122211111111111111111111111", "positions_angstrom": [[7.939, 2.552, 9.972], [5.072, 6.774, 6.518], [6.063, 4.249, 9.471], [7.777, 4.274, 11.735], [0.476, 8.379, 12.023], [7.881, 7.636, 6.181], [1.552, 8.604, 6.523], [6.839, 8.439, 10.991], [4.631, 5.064, 9.58], [4.148, 9.952, 6.356], [7.454, 9.902, 11.36], [5.18, 6.503, 10.153], [2.979, 3.093, 6.425], [1.816, 1.731, 14.639], [3.766, 5.393, 8.248], [9.77, 1.144, 8.613], [4.413, 2.364, 6.657], [5.078, 5.591, 15.162], [8.202, 1.289, 9.016], [3.713, 4.023, 10.441], [1.189, 4.68, 8.007], [5.832, 3.13, 6.349], [1.07, 0.44, 12.457], [2.469, 7.542, 7.388], [9.342, 5.638, 5.46], [0.75, 6.836, 11.665], [3.985, 2.568, 11.176], [9.357, 4.074, 5.906], [6.7, 7.83, 8.372], [0.802, 9.751, 7.387], [1.01, 6.565, 10.057], [0.252, 5.694, 8.868], [4.373, 0.968, 5.808], [9.897, 6.681, 7.868], [2.63, 5.498, 5.925], [7.87, 6.33, 10.185], [3.447, 0.871, 8.81], [6.47, 10.373, 12.538], [0.57, 9.966, 10.033], [5.621, 2.683, 11.541], [9.875, 5.978, 12.04], [7.42, 2.819, 6.629], [1.883, 1.278, 8.627], [3.658, 0.339, 13.439], [0.444, 3.66, 5.819], [4.423, 2.023, 8.245], [1.805, 4.212, 6.55], [0.62, 0.262, 8.626], [6.107, 6.837, 15.533], [3.784, 10.035, 7.948], [9.432, 7.019, 6.328], [6.34, 7.835, 6.795], [3.974, 8.249, 13.173], [9.774, 4.725, 9.77], [6.604, 7.29, 9.907], [2.011, 6.492, 12.63], [8.34, 2.939, 5.22], [7.462, 1.465, 7.562], [5.728, 4.679, 14.017], [3.785, 1.12, 10.391], [2.368, 1.181, 13.196], [8.85, 5.33, 10.955], [2.826, 7.347, 13.785], [3.541, 6.37, 6.973], [8.438, 3.956, 7.305], [7.503, 0.094, 9.855], [2.795, 9.296, 5.651], [6.782, 3.409, 10.658], [5.598, 9.187, 6.231], [9.036, 10.063, 11.827], [0.24, 7.899, 5.784], [0.148, 9.896, 11.604], [7.746, 3.067, 21.761], [6.898, 1.996, 15.049], [3.159, 6.847, 19.339], [1.757, 4.653, 15.213], [7.745, 10.068, 21.762], [3.907, 1.313, 22.259], [4.135, 1.477, 16.231], [1.242, 6.562, 23.354], [7.789, 1.315, 23.719], [10.274, 6.564, 21.96], [10.273, 3.064, 21.962], [4.84, 4.208, 18.386], [2.536, 4.813, 23.73], [1.242, 3.062, 23.354], [3.797, 8.576, 20.177], [5.556, 9.626, 15.36], [0.081, 4.801, 20.073], [7.789, 4.815, 23.717], [6.496, 3.062, 23.348], [6.442, 8.712, 20.0], [9.159, 4.813, 22.246], [7.382, 2.685, 19.541], [5.982, 0.968, 16.512], [8.083, 9.949, 19.597], [0.096, 1.313, 23.774], [3.56, 4.815, 20.075], [1.384, 8.003, 19.802], [5.35, 1.312, 23.78], [6.491, 0.905, 19.978], [3.337, 7.477, 17.351], [1.242, 10.062, 23.354], [0.095, 4.814, 23.776], [2.496, 6.566, 21.772], [0.561, 0.126, 16.515], [10.417, 6.691, 19.171], [10.136, 5.56, 16.505], [5.232, 8.182, 16.833], [10.272, 10.062, 21.963], [0.391, 7.662, 17.395], [9.186, 8.199, 15.402], [5.02, 10.063, 21.967], [6.496, 6.562, 23.348], [2.536, 1.316, 23.731], [5.349, 8.312, 23.779], [2.375, 1.478, 17.014], [9.159, 1.313, 22.247], [3.671, 1.15, 20.255], [2.494, 3.067, 21.771], [7.747, 6.567, 21.761], [7.0, 6.791, 19.577], [3.634, 6.312, 14.803], [2.537, 8.315, 23.728], [3.908, 8.312, 22.257], [8.971, 8.055, 20.113], [1.631, 10.064, 19.758], [5.349, 4.812, 23.779], [7.788, 8.314, 23.716], [10.223, 10.017, 19.063], [4.903, 10.227, 19.68], [1.737, 3.633, 19.724], [0.095, 8.312, 23.776], [5.02, 3.063, 21.967], [5.139, 6.462, 18.75], [6.496, 10.062, 23.349], [9.16, 8.313, 22.246], [4.734, 4.814, 16.537], [8.943, 1.37, 20.122], [8.562, 6.101, 18.479], [5.02, 6.562, 21.965], [3.907, 4.812, 22.258], [2.494, 10.069, 21.772], [7.094, 7.883, 17.665], [7.735, 4.773, 15.866], [7.437, 3.627, 14.24], [9.335, 3.937, 16.589], [2.863, 2.507, 12.336], [5.379, 9.952, 17.798], [8.314, 6.782, 16.419], [1.083, 1.736, 19.233], [0.274, 8.895, 16.003], [7.99, 0.396, 17.732], [0.791, 3.19, 14.938], [0.509, 2.704, 16.803], [9.487, 3.32, 14.653], [9.895, 1.219, 17.947], [5.958, 2.552, 18.014], [6.542, 4.552, 19.657], [1.687, 7.873, 14.929], [3.029, 3.134, 18.161], [1.7, 6.199, 16.383], [2.742, 10.357, 18.181], [5.052, 9.713, 13.54], [1.749, 5.602, 18.426], [8.767, 3.035, 18.083]]}, "structure_after_r2SCAN": {"cell_angstrom": [10.5, 10.5, 29.0], "elements": "O O O O O O Si O Si Si Si O O O O O Si Si Si O O O O O O Si Si Si O O O Si O O O O Si O O O O Si O O O O Si Si O O Si Si O O Si O O O O O Si Si Si Si O O O Si O O O Si O O Hf O O Hf O Hf O O O Hf O Hf O O O O Hf O Hf Hf Hf Hf O O O O O O Hf O O O Hf O Hf O O O O Hf O O Hf Hf O O O Hf O O Hf O Hf O O O Hf Hf O O O Hf Hf O O O O Hf O O O Zr Ga O O Zr O Ga O Ga O O Zr O O O O Zr O Ga O O", "tags": "1011100110110100010100100110001000010111100100001000111100111110010101012111221222212211122121112112112221111211222212122112211221112212211122211111111111111111111111", "positions_angstrom": [[7.938, 2.524, 9.984], [5.072, 6.774, 6.518], [6.066, 4.233, 9.411], [7.787, 4.26, 11.669], [0.468, 8.376, 12.006], [7.881, 7.636, 6.181], [1.552, 8.604, 6.523], [6.909, 8.393, 10.985], [4.643, 5.06, 9.566], [4.148, 9.952, 6.356], [7.472, 9.89, 11.276], [5.202, 6.486, 10.149], [2.979, 3.093, 6.425], [1.833, 1.728, 14.516], [3.766, 5.393, 8.248], [9.77, 1.144, 8.613], [4.413, 2.364, 6.657], [5.137, 5.514, 14.8], [8.202, 1.289, 9.016], [3.725, 4.019, 10.412], [1.189, 4.68, 8.007], [5.832, 3.13, 6.349], [1.047, 0.454, 12.375], [2.469, 7.542, 7.388], [9.342, 5.638, 5.46], [0.73, 6.846, 11.598], [3.992, 2.567, 11.144], [9.357, 4.074, 5.906], [6.7, 7.83, 8.372], [0.802, 9.751, 7.387], [0.982, 6.62, 9.994], [0.252, 5.694, 8.868], [4.373, 0.968, 5.808], [9.897, 6.681, 7.868], [2.63, 5.498, 5.925], [7.882, 6.282, 10.109], [3.447, 0.871, 8.81], [6.433, 10.437, 12.349], [0.576, 9.921, 9.996], [5.627, 2.669, 11.487], [9.86, 5.996, 11.991], [7.42, 2.819, 6.629], [1.883, 1.278, 8.627], [3.637, 0.3, 13.282], [0.444, 3.66, 5.819], [4.423, 2.023, 8.245], [1.805, 4.212, 6.55], [0.62, 0.262, 8.626], [6.185, 6.736, 15.201], [3.784, 10.035, 7.948], [9.432, 7.019, 6.328], [6.34, 7.835, 6.795], [3.962, 8.255, 12.795], [9.804, 4.694, 9.757], [6.625, 7.264, 9.894], [2.047, 6.434, 12.424], [8.34, 2.939, 5.22], [7.462, 1.465, 7.562], [5.76, 4.606, 13.649], [3.799, 1.104, 10.38], [2.364, 1.167, 13.082], [8.859, 5.313, 10.914], [2.881, 7.344, 13.509], [3.541, 6.37, 6.973], [8.438, 3.956, 7.305], [7.52, 0.038, 9.763], [2.795, 9.296, 5.651], [6.772, 3.408, 10.611], [5.598, 9.187, 6.231], [9.037, 10.082, 11.761], [0.24, 7.899, 5.784], [0.141, 9.884, 11.559], [7.702, 2.947, 21.366], [6.887, 1.88, 14.752], [3.13, 6.732, 18.954], [1.842, 4.616, 14.872], [7.702, 9.948, 21.367], [3.864, 1.194, 21.864], [4.137, 1.297, 15.965], [1.198, 6.442, 22.959], [7.746, 1.196, 23.324], [10.23, 6.444, 21.565], [10.229, 2.944, 21.567], [4.822, 4.105, 17.986], [2.493, 4.693, 23.335], [1.199, 2.942, 22.959], [3.767, 8.433, 19.801], [5.595, 9.49, 15.046], [0.054, 4.684, 19.709], [7.746, 4.695, 23.322], [6.453, 2.942, 22.953], [6.396, 8.568, 19.639], [9.116, 4.694, 21.851], [7.314, 2.564, 19.186], [6.008, 0.82, 16.189], [8.013, 9.809, 19.177], [0.052, 1.193, 23.379], [3.536, 4.71, 19.678], [1.353, 7.893, 19.416], [5.306, 1.192, 23.385], [6.451, 0.759, 19.582], [3.291, 7.375, 17.006], [1.199, 9.942, 22.959], [0.052, 4.694, 23.381], [2.452, 6.446, 21.378], [0.499, 0.083, 16.175], [10.385, 6.582, 18.833], [10.127, 5.481, 15.998], [5.242, 8.027, 16.518], [10.228, 9.943, 21.568], [0.294, 7.562, 17.023], [9.188, 8.149, 14.978], [4.977, 9.943, 21.572], [6.452, 6.442, 22.952], [2.493, 1.196, 23.336], [5.305, 8.192, 23.384], [2.369, 1.373, 16.688], [9.116, 1.193, 21.852], [3.651, 1.059, 19.866], [2.451, 2.948, 21.376], [7.703, 6.447, 21.366], [7.0, 6.662, 19.185], [3.737, 6.339, 14.495], [2.494, 8.195, 23.333], [3.865, 8.193, 21.862], [8.93, 7.925, 19.724], [1.547, 9.951, 19.383], [5.306, 4.693, 23.384], [7.745, 8.194, 23.321], [10.154, 9.903, 18.668], [4.843, 10.096, 19.315], [1.712, 3.524, 19.319], [0.051, 8.192, 23.381], [4.977, 2.943, 21.572], [5.138, 6.379, 18.315], [6.453, 9.942, 22.954], [9.116, 8.193, 21.851], [4.756, 4.703, 16.143], [8.892, 1.248, 19.726], [8.575, 5.958, 18.07], [4.977, 6.442, 21.57], [3.864, 4.692, 21.863], [2.451, 9.949, 21.377], [7.15, 7.824, 17.322], [7.717, 4.682, 15.562], [7.457, 3.511, 13.963], [9.298, 3.892, 16.316], [2.839, 2.519, 12.264], [5.348, 9.788, 17.456], [8.342, 6.73, 16.023], [1.053, 1.617, 18.886], [0.236, 8.854, 15.665], [7.938, 0.309, 17.336], [0.776, 3.212, 14.702], [0.454, 2.714, 16.555], [9.494, 3.222, 14.305], [9.847, 1.152, 17.612], [5.91, 2.441, 17.662], [6.509, 4.457, 19.282], [1.739, 7.867, 14.638], [3.006, 3.05, 17.774], [1.675, 6.164, 16.029], [2.685, 10.214, 17.834], [5.036, 9.676, 13.28], [1.688, 5.508, 18.049], [8.684, 2.934, 17.743]]}, "run_times": ["melt and quench of 2 cells with the learned potential PET-MAD, 64 runs (166 atoms): 2,154 to 4,766 s each on 4 vCPUs (AMD EPYC, Intel Xeon).", "r²SCAN relaxation, 128 runs (166 atoms): 99 to 749 s each on 16 vCPUs (AMD EPYC, Intel Xeon).", "HSE06 single point, 4 runs (166 atoms): 464 to 892 s each on 16 vCPUs (AMD EPYC, Intel Xeon)."]}